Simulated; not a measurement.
{"formula": "ZnSnSb2", "space_group": "I-42d", "property": "point defect", "of": {"defect": "Sb vacancy"}, "method": {"name": "DD-RSH-CAM supercell at one k-point, with the atoms held where r²SCAN+rVV10 left them after a search in PBEsol, and corrected for its size", "program": "VASP 6.6.1, with our DFT code for the band gap and the permittivities, and pydefect 0.10.1 for the correction", "known_error": "Seven anion vacancies' levels were 0.2 eV from measured ones on average."}, "notes": ["Those differ slightly, which adds to the error of any difference between the runs, and can by itself fail a check.", "Charges from +3 to −1 were calculated, in a supercell of 48 atoms whose images lie 11.8 Å apart. There, at one mean-value k-point, away from Γ, VASP relaxed twelve defect structures with PBEsol, and then, with r²SCAN+rVV10, the best at each charge that the defect held. A relaxation stops, often at its first step in the second functional, once it is predicted to gain under 4 meV more in the first or 8 meV in the second, and that gain is counted. One that runs out of steps may have up to 50 meV left. The size correction (after Kumagai and Oba) uses a static permittivity of 15.2 to 15.4 by axis, from our DFT code's perturbation theory with r²SCAN. That functional gives this crystal a direct gap of only 0.26 eV, so the permittivity is a rough one, from a coarse k-mesh that avoids the points of high symmetry.", "The remaining notes are on the crystal's structure and ground state.", "With spin–orbit coupling a gap in r²SCAN+rVV10 is usually too narrow, so it needn't be nearer the real one than the gap without."], "caution": "Some of these results are doubtful; see the notes after them.", "values": {"host_band_gap_eV": 0.65, "stable_charges": [0, -1], "transition_levels": [{"charges": "0/-1", "above_valence_band_eV": null, "below_conduction_band_eV": null}]}, "structure": {"cell": {"a": 6.277, "c": 12.607}, "sites": [["Zn", "4a", 0, 0, 0], ["Sn", "4b", 0, 0, 0.5], ["Sb", "8d", 0.2234, 0.25, 0.125]], "relaxed_in": "r²SCAN+rVV10", "starting_structure": "a calculated one from the Materials Project"}, "ground_state": {"method": "r²SCAN+rVV10", "program": "our DFT code", "energy_above_hull_meV_per_atom": 0, "magnetic_order": "none"}, "notes_on_the_results": {"notes": ["VASP then ran DD-RSH-CAM on three of the defect's structures and on the perfect cell, with the atoms held. Those are the states that were stable in r²SCAN or might become so, and the hybrid hasn't tested any other charge. The valence-band top is the perfect cell's highest level, moved by r²SCAN's step from its k-point to the true top, and the gap of 0.6 eV is DD-RSH-CAM's by our DFT code. Spin–orbit coupling is left out, and may narrow that gap by up to a few tenths of an eV. DD-RSH-CAM's share of exact exchange falls from 100% at short range to 6% at long range, which is the inverse of the crystal's electronic permittivity, and is half way between at 0.4 Å.", "A carrier that is widely spread in r²SCAN isn't shown to be localised in the hybrid. In so small a cell its exchange with itself and the size correction then make its level too deep, so that isn't settled. In our tests such acceptors came out 0.15 to 0.35 eV deeper than measured.", "As the Fermi level rises through the gap, the defect's charge goes from 0 to −1. (0/−1) isn't settled, and came out 0.11 eV above the valence-band top and 0.54 eV below the conduction-band bottom. No positive state was found to be stable in the gap (though the crossing (+1/0) lies only 0.16 eV inside the valence band).", "Counting from the valence-band top, the study from r²SCAN+rVV10's energies, in HSE06's gap of 0.6 eV, has (0/−1) shallow, about 0.016 eV from the valence-band top by a hydrogen-like model.", "At a charge of 0, with one unpaired electron and 59% of the atoms' spin on two Sn and two Sb, its 2 nearest Zn (at first 2.63 Å away) move about 0.45 Å outwards, and its 2 nearest Sn (at first 2.82 Å away) move about 0.5 Å inwards. At a charge of −1, its 2 nearest Zn (at first 2.63 Å away) move about 0.45 Å outwards, and its 2 nearest Sn (at first 2.82 Å away) move about 0.6 Å inwards.", "The remaining notes are on the crystal's structure and ground state.", "In r²SCAN+rVV10, a gap as narrow as this crystal's is often half the real one, or less."]}, "run_times": {"this_property": ["Our DFT code, r²SCAN DFPT permittivity and Born charges with their ground state (8 atoms, 147 k-points, 10×10×10 k-mesh for the density and further k-points of its own for the field's response): 1.7 min on 16 vCPUs (AMD EPYC).", "Our DFT code, RPA@r²SCAN dielectric matrix at one q-point with its ground state (8 atoms, 4 k-points, 1,036 empty bands, 150 eV screening cutoff): 26 s on 16 vCPUs (AMD EPYC).", "Our DFT code, DD-RSH-CAM single point (8 atoms, 75 k-points): 55 s on 16 vCPUs (AMD EPYC).", "Our DFT code, DD-RSH-CAM's screened stand-in single point with band energies, 2 runs (8 atoms, 75 k-points, bands at 3 k-points): 88 to 90 s each on 16 vCPUs (AMD EPYC).", "Our DFT code, r²SCAN single point, 2 runs (8 atoms): 7 s (36 k-points) and 10 s (147 k-points) on 4 vCPUs (AMD EPYC).", "Our DFT code, r²SCAN single point with band energies, 5 runs (8 atoms): from 10 s (75 k-points, bands at 4 k-points) to 23 s (5×5×5 k-mesh, bands at 61 k-points) on 4 vCPUs (AMD EPYC), summing to 68 s.", "Our DFT code, HSE06 single point with band energies, 2 runs (8 atoms, 75 k-points, bands at 3 k-points): 73 s to 1.9 min each on 16 vCPUs (AMD EPYC).", "Our DFT code, r²SCAN DFPT permittivity and Born charges with their ground state (8 atoms, 32 k-points): 4.1 min on 4 vCPUs (AMD EPYC).", "Our DFT code, r²SCAN DFPT Γ-point phonons with their ground state (8 atoms, 32 k-points): 21 min on 4 vCPUs (AMD EPYC).", "pydefect, finite-size charge corrections, 13 runs: 2 s each on 4 vCPUs, summing to 26 s.", "Its runs, timed or not, include those on the perfect crystal, and the semilocal search for the defect's structures."]}}